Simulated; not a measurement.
{"molecule": "HfF2Cl", "what": "The cross section and rate for the ionisation of chlorodifluorohafnium by electrons, with its polarisability, in the gas", "formula": "ClF2Hf", "about": "Each species is calculated as one molecule in vacuum, in its lowest form found. Molecules are chosen to fill series, and some have never been made.", "series": ["The ions of MF2Cl, in the gas", "The ions of HfClX2, in the gas", "The ions of HfF2X, in the gas", "The ions of HfFₙCl, in the gas", "The ions of HfF₃₋ₙClₙ, in the gas", "The ions of HfF2Clₙ, in the gas"], "method": {"structure": "The lowest form found of the neutral, a doublet, from starts that the learned potential OrbMol-v2 proposed. It was relaxed in ωB97X-D3(BJ), in PySCF.", "cross_section": "The binary-encounter-Bethe (BEB) model of Kim and Rudd (Phys. Rev. A 50, 3954), a formula with no fitted constant, on the binding and kinetic energies of Hartree–Fock orbitals from PySCF 2.15.1. Those are in def2-TZVP. The level with the largest share (100%) of the orbital that ωB97X-D3(BJ)'s ion lacks is moved to ωB97M-V's vertical ionisation energy, as is any that lies above that, and the others keep Hartree–Fock's energies, which are often too deep. The rates depend strongly on those levels, so they're rougher than the peak. It's the total over all the ions that a collision gives, but leaves out excitation followed by autoionisation. Orbitals of like energies are listed together. Atoms beyond Ne have that basis uncontracted, and SBKJC core potentials, after Huo and Kim (Chem. Phys. Lett. 319, 576). Ionisation from those cores is left out.", "on_G₀W₀'s_levels": "The same sum, on ωB97X-D3(BJ)'s orbitals in that basis, with their binding energies from PySCF's G₀W₀ (density-fitted, by analytic continuation), and with no level moved. Each estimates a band of the photoelectron spectrum, without spin–orbit coupling, though beyond about 20 eV a real band often breaks up into satellites. Levels that DFT puts deeper than 40 eV only keep DFT's energies, and are marked so. A level's make-up is Löwdin's, in the free atoms' orbitals. Each spin has levels of its own, which only roughly stand for the ion's multiplets.", "dipole_and_polarisability": "ωB97M-V without its VV10 term, in PySCF, with all electrons in x2c-TZVPPall and diffuse functions. The polarisability is the electronic part alone, from the dipole in small static fields."}, "checks_against_measurements": ["On 1 measured peak cross section of a transition metal's compound, BEB on Hartree–Fock's levels is off by 0.30 Å² (2.0%), but that is too few to judge. BEB on G₀W₀'s levels is off by 9.7%.", "The rates, and the cross sections away from the peak, aren't checked.", "On 23 measured first photoelectron bands of transition metals' compounds (mostly closed shells), G₀W₀ is off by a mean of 0.25 eV (2.6%) and at most 0.7 eV, which passes the limit of 5% that was set beforehand. Their deeper levels aren't checked.", "On 16 measured polarisabilities (of hydrides, halides, three metallocenes and OsO4), ωB97M-V is off by a mean of 0.31 Å³ (3.6%), which passes the limit of 6% that was set beforehand, as do its trends. It had no case like this one, so this counts as unchecked."], "vertical_ionisation_energy_eV": {"ωB97M-V": 8.23, "PBE0-D3(BJ)": 8.32, "r²SCAN-D4": 8.36, "B2GP-PLYP-D3(BJ)": 8.25, "CCSD(T)": 8.22}, "Hartree–Fock_orbitals_[binding_eV,kinetic_eV,electrons]": [[8.9, 25.2, 1, "moved to the ionisation energy"], [13.1, 22.6, 4], [14.2, 27.6, 2], [17.3, 81.8, 4], [17.6, 78.4, 4], [18.1, 81.1, 2], [18.5, 80.3, 2], [29.4, 15.8, 2], [40.8, 99.9, 2], [41.7, 101.6, 2], [45.4, 44.6, 1], [46.9, 42.8, 1], [47.2, 48.9, 3], [47.9, 50.4, 1], [83.1, 33.1, 2], [715.1, 1013.4, 4]], "BEB_cross_section_Å²": {"10 eV": 0.219, "12 eV": 0.453, "15 eV": 1.09, "20 eV": 2.7, "30 eV": 5.32, "50 eV": 7.61, "70 eV": 8.36, "100 eV": 8.43, "200 eV": 7.11, "500 eV": 4.42, "1000 eV": 2.75}, "its_peak": {"eV": 87, "Å²": 8.48}, "BEB_rate_coefficient_for_Maxwellian_electrons_m³_per_s": {"kT = 2 eV": {"value": 2.6e-16, "with_the_methods'_highest_and_lowest_ionisation_energies": [2.5e-16, 2.7e-16]}, "kT = 3 eV": {"value": 1.7e-15, "with_the_methods'_highest_and_lowest_ionisation_energies": [1.7e-15, 1.8e-15]}, "kT = 5 eV": {"value": 1e-14, "with_the_methods'_highest_and_lowest_ionisation_energies": [1e-14, 1e-14]}, "kT = 10 eV": {"value": 5.4e-14, "with_the_methods'_highest_and_lowest_ionisation_energies": [5.4e-14, 5.4e-14]}}, "on_G₀W₀'s_levels": {"G₀W₀_levels_[binding_eV,kinetic_eV,electrons,make-up]": [[8.2, 24.9, 1, "59% Hf 5d, 38% Hf 6s"], [12.5, 23.6, 4, "92% Cl 3p"], [13.4, 31.7, 2, "82% Cl 3p"], [15.2, 82.9, 4, "96% F 2p"], [15.6, 76.9, 4, "86% F 2p"], [16.0, 80.5, 2, "86% F 2p"], [16.3, 80.2, 2, "88% F 2p"], [24.9, 15.8, 2, "90% Cl 3s"], [35.5, 106.9, 2, "86% F 2s"], [36.1, 106.3, 2, "87% F 2s"], [42.3, 43.8, 3, "98% Hf 5p", "DFT's"], [42.9, 44.8, 3, "91% Hf 5p", "DFT's"], [74.6, 33.6, 2, "99% Hf 5s", "DFT's"], [673.6, 1012.9, 4, "100% F 1s", "DFT's"]], "BEB_cross_section_Å²": {"10 eV": 0.235, "12 eV": 0.475, "15 eV": 1.32, "20 eV": 3.42, "30 eV": 6.37, "50 eV": 8.89, "70 eV": 9.65, "100 eV": 9.66, "200 eV": 8.07, "500 eV": 4.97, "1000 eV": 3.08}, "its_peak": {"eV": 84, "Å²": 9.75}, "BEB_rate_coefficient_for_Maxwellian_electrons_m³_per_s": {"kT = 2 eV": 3.1e-16, "kT = 3 eV": 2.1e-15, "kT = 5 eV": 1.3e-14, "kT = 10 eV": 6.5e-14}, "agreement": "Its first level, at 8.16 eV, is 1% below ωB97M-V's vertical ionisation energy without its spin–orbit shift. Its peak is 15% above that on Hartree–Fock's levels, and its rate at kT = 3 eV is 20% above theirs."}, "in_ωB97M-V": {"dipole_moment_D": 0.08, "mean_polarisability_Å³": 8.61}, "atoms_in_ωB97X-D3(BJ)_Å": "Hf 0.000 0.000 0.000; F 0.881 -1.109 -1.272; F 0.036 1.883 -0.277; Cl -1.097 -0.927 1.851", "run_times": ["ωB97X-D3(BJ) relaxations of a neutral species, with its vibrations, and its single points in four functionals and with spin–orbit coupling, and its ions at that structure, its Hartree–Fock orbitals and its dipole in small fields, in PySCF (4 atoms): 441 s on 4 vCPUs (AMD EPYC).", "ωB97X-D3(BJ) single points of a neutral and its cation, with the neutral's Hartree–Fock orbitals and G0W0 levels, in PySCF (4 atoms): 34 s on 4 vCPUs (AMD EPYC)."]}